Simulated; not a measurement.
{"formula": "C10H24CdCl2N4S2", "space_group": "P-1", "property": "band gap", "method": {"name": "HSE06, without phonons or spin–orbit coupling, but for the values that name the coupling", "program": "dft"}, "notes": ["Coordinates of k are in the reciprocal axes of the conventional cell."], "structure": {"cell": {"a": 5.901, "b": 8.599, "c": 9.826, "alpha": 107.09, "beta": 105.01, "gamma": 101.02}, "sites": [["N", "2i", 0.3918, 0.6754, 0.1653], ["N", "2i", 0.3901, 0.0439, 0.1572], ["H", "2i", 0.1482, 0.5533, 0.3294], ["H", "2i", 0.1703, 0.1199, 0.6348], ["H", "2i", 0.1872, 0.7744, 0.3773], ["H", "2i", 0.253, 0.4455, 0.7252], ["H", "2i", 0.2403, 0.1131, 0.4686], ["H", "2i", 0.2831, 0.5526, 0.1001], ["H", "2i", 0.292, 0.4288, 0.55], ["H", "2i", 0.2874, 0.7561, 0.1518], ["H", "2i", 0.3495, 0.698, 0.509], ["H", "2i", 0.4037, 0.0311, 0.5962], ["H", "2i", 0.4663, 0.2997, 0.8763], ["H", "2i", 0.4759, 0.4283, 0.2789], ["Cd", "1a", 0, 0, 0], ["C", "2i", 0.2812, 0.679, 0.3893], ["C", "2i", 0.3186, 0.1313, 0.5877], ["C", "2i", 0.3875, 0.4471, 0.6671], ["C", "2i", 0.3999, 0.8919, 0.8137], ["C", "2i", 0.5059, 0.3054, 0.6705], ["S", "2i", 0.1078, 0.8014, 0.7656], ["Cl", "2i", 0.1496, 0.28, 0.9471]], "relaxed_in": "r²SCAN+rVV10", "starting_structure": "a measured one from the Crystallography Open Database"}, "values": {"band_gap_eV": 5.01, "gap_type": "direct", "valence_top_at": "Γ", "conduction_bottom_at": "Γ", "least_direct_gap_eV": 5.01, "band_gap_with_spin_orbit_eV": 5.01}, "ground_state": {"method": "r²SCAN+rVV10", "program": "dft", "energy_above_hull_meV_per_atom": 109, "band_gap_eV": 4.23, "magnetic_order": "none"}, "notes_on_the_results": {"notes": ["The valence bands are as high at the zone-boundary point k = (0, 0.5, 0), to within 0.01 eV.", "Spin–orbit coupling doesn't change the gap in r²SCAN on this structure, and so is taken not to change HSE06's.", "The remaining notes are on the crystal's structure and ground state.", "Its volume ends 5% smaller than in the measured structure from which it began. The calculation leaves out thermal and zero-point expansion."], "on_the_method": {"known_error": "In our tests on crystals other than halides to which it gave 4 to 6 eV, HSE06 missed 14 measured band gaps by 0.4 eV on average, nearly always too narrow, and 28 edges of absorption by as much, either way."}}, "run_times": {"this_property": ["HSE06 single point with band energies (43 atoms, 12 k-points, bands at 4 k-points): 26 s on 16 vCPUs (AMD EPYC).", "r²SCAN single point, 2 runs (43 atoms): 8 s (36 k-points) and 16 s (96 k-points) on 16 vCPUs (AMD EPYC).", "r²SCAN single point with band energies, 2 runs (43 atoms, 36 k-points): 12 s (bands at 30 k-points) and 21 s (bands at 116 k-points) on 16 vCPUs (AMD EPYC).", "r²SCAN+SOC single point with band energies (43 atoms, 36 k-points, with a search for the band edges over many further k-points): 27 s on 16 vCPUs (AMD EPYC).", "Together these used 29 vCPU-minutes.", "Of these, the runs added for a study of the band edges with spin–orbit coupling (methods run: r²SCAN, r²SCAN+SOC) used 22 vCPU-minutes.", "A calculation may also rest on runs that weren't added for it."]}}